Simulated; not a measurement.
{"formula": "La2Pt2Sn", "space_group": "P4/mbm", "property": "orbital make-up of the electronic states", "method": {"name": "r²SCAN, with Löwdin's projections of the states", "program": "our DFT code", "known_error": "In our tests on 61 crystals, our DFT code and VASP agreed within 0.05 eV on a centre and 1 point on a share nine times in ten, but another choice of orbitals often changes a share by 10 to 60% of itself, and typically moves a centre by 0.1 eV, or by 0.3 for an early metal's d and 0.7 for a metal's p."}, "notes": ["Our DFT code projects the states on free atoms' orbitals, made orthogonal by Löwdin's method, and our own script averages over energy, so counts and shares are approximate.", "A shell's centre is the mean energy of the middle 80% of its filled states, over all its element's atoms, and its marks are the means around their 10% and 90% points. Its count includes its share of the bonds, so a formally empty shell has one too.", "Energies are from the Fermi level, and states are counted down to −12 eV, or −17 for La 5d, Sn 5s and Sn 5p. A shell may have gaps between its marks, so its centre is a mean and needn't be a level. Weight in a distant band can pull a mark far out, and the centre too.", "Densities of states are of both spins, and are converged to about 5%, except beside narrow peaks and in dips. Those at the Fermi level are averaged over about 0.1 eV, so beside a steep edge they take in its tail.", "The rest of the states lies in shells that aren't named, such as most elements' outer s, or in no orbital, as between the atoms. Most metals' empty p shells aren't projected on, so their neighbours' counts and shares take in part of that weight.", "The d shell of La is wide enough to take in part of the neighbours' states, so its weight in the filled states and at the Fermi level can be too high.", "The f shell of La is empty in the free atom, so its count is mixed in from other states, and its weight in the filled states and at the Fermi level depends much on the projection.", "These states are calculated without spin–orbit coupling, which would split Pt 5d and Sn 5p."], "values": {"filled_shells": {"La 5d": {"electrons_per_atom": 2.1, "centre_eV": -2.91, "lower_mark_eV": -5.7, "upper_mark_eV": -0.4}, "La 4f": {"electrons_per_atom": 0.2, "centre_eV": -2.21, "lower_mark_eV": -4.0, "upper_mark_eV": -0.3}, "Pt 5d": {"electrons_per_atom": 9.0, "centre_eV": -3.28, "lower_mark_eV": -4.3, "upper_mark_eV": -2.1}, "Sn 5s": {"electrons_per_atom": 1.5, "centre_eV": -7.28, "lower_mark_eV": -8.1, "upper_mark_eV": -2.7}, "Sn 5p": {"electrons_per_atom": 2.7, "centre_eV": -2.37, "lower_mark_eV": -4.5, "upper_mark_eV": -0.4}}, "states_at_the_fermi_level_per_eV_per_atom": 0.45, "mean_states_per_eV_per_atom_in_ranges_from_the_fermi_level": {"−1.5 to 0 eV": 0.46, "−0.3 to 0 eV": 0.48, "0 to 0.3 eV": 0.55, "0 to 1.5 eV": 0.58}, "shares_at_the_fermi_level_percent": {"La 5d": 44, "Sn 5p": 20, "Pt 5d": 12, "La 4f": 6, "Sn 5s": 1, "the rest": 17}, "states_at_the_fermi_level_per_eV_per_atom_of_its_element": {"La 5d": 0.5, "La 4f": 0.071, "Pt 5d": 0.13, "Sn 5s": 0.032, "Sn 5p": 0.44}}, "structure": {"cell": {"a": 7.937, "c": 3.93}, "sites": [["La", "4g", 0.1752, 0.6752, 0], ["Pt", "4h", 0.3713, 0.8713, 0.5], ["Sn", "2b", 0, 0, 0.5]], "relaxed_in": "r²SCAN", "starting_structure": "a calculated one from the Alexandria database"}, "ground_state": {"method": "r²SCAN", "program": "our DFT code", "energy_above_hull_meV_per_atom": 15, "magnetic_order": "none"}, "notes_on_the_results": {"notes": ["Within 1.5 eV of the Fermi level the density of states, per eV and atom and averaged over about 0.1 eV, is highest (0.74) at +0.35 eV. Within 1.5 eV of the Fermi level it is lowest (0.30) at −1.45 eV."]}, "run_times": {"this_property": ["Our DFT code, r²SCAN single point with density of states (10 atoms, 225 k-points, 1,377-point k-mesh for the density of states): 21 s on 16 vCPUs (AMD EPYC)."]}}